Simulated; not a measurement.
{"formula": "AgCuAl2O4", "space_group": "P-6m2", "property": "effective masses", "method": {"name": "r²SCAN without spin–orbit coupling or phonons, as the bare bands' conductivity masses, averaged over each edge's carriers at 300 K", "program": "The DFT code and BoltzTraP2 26.3.1"}, "notes": ["A carrier's mass is the harmonic mean over directions.", "The distance to the next band is the least at one k-point, among the states within 0.1 eV of the edge.", "Values are capped at 50 mₑ. A heavier mass is only rough, and the interpolation's noise can make it far too light.", "The remaining notes are on the crystal's structure and ground state.", "r²SCAN binds monovalent Cu in oxides too weakly against divalent Cu and the metal, by about 0.1 eV for each Cu atom in our test against measurement. So it makes Cu₂O unstable against CuO and Cu, though the real one is stable.", "r²SCAN puts Cu's and Ag's filled d levels too high, so such a compound's gap is typically 0.8 to 1.5 eV too narrow, and can close."], "caution": "Some of these results are doubtful; see the notes after them.", "structure": {"cell": {"a": 2.864, "c": 11.775}, "sites": [["Ag", "1a", 0, 0, 0], ["Cu", "1d", "1/3", "2/3", 0.5], ["Al", "2i", "2/3", "1/3", 0.2606], ["O", "2g", 0, 0, 0.1794], ["O", "2h", "1/3", "2/3", 0.3421]], "relaxed_in": "r²SCAN", "starting_structure": "a calculated one from the Open Quantum Materials Database"}, "values": {"electron_mass_mₑ": 0.88, "electron_masses_by_direction_mₑ": {"in the ab plane": 1.5, "along c": 0.47}, "electron_density_of_states_mass_mₑ": 0.98, "effective_density_of_conduction_states_at_300_K_per_cm3": 2.4e+19, "conduction_bottom_at": "Γ", "distance_to_the_next_conduction_band_eV": 1.83, "hole_mass_mₑ": 3.5, "hole_masses_by_direction_mₑ": {"in the ab plane": 2.3, "along c": "over 50"}, "hole_density_of_states_mass_mₑ": 13, "effective_density_of_valence_states_at_300_K_per_cm3": 1.1e+21, "valence_top_at": "H", "distance_to_the_next_valence_band_eV": 0.96}, "ground_state": {"method": "r²SCAN", "program": "dft", "energy_above_hull_meV_per_atom": 26, "magnetic_order": "none"}, "notes_on_the_results": {"notes": ["Holes, whose edge lies at H: 2.34 mₑ in the ab plane and 76 along c, with a harmonic mean of 3.45. Their density-of-states mass, with all bands and valleys, is 12.7 mₑ. At the edge's own wavevector, the next band lies 1.00 eV lower. Among the states within 0.1 eV of the edge, that vertical distance falls to about 0.96 eV.", "The gap of these bands, 1.26 eV, is well under HSE06's with spin–orbit coupling, 2.34, so their edges may be other states than the real ones, or have other shapes."], "on_the_method": {"known_error": "We have no test on bands as narrow as its holes', whose masses depend strongly on the functional, and whose real carriers often hop as small polarons."}}, "run_times": {"this_property": ["r²SCAN single point with band energies, 5 runs (8 atoms, 128 k-points): from 10 s (bands at 320 k-points) to 26 s (bands at 245 k-points) on 4 vCPUs, summing to 81 s.", "BoltzTraP2, band interpolation and Boltzmann transport (8 atoms, 2 bands, 479 irreducible k-points): 12 s on 4 vCPUs (AMD EPYC).", "Together these used 6.2 vCPU-minutes."]}}